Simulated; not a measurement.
{"formula": "K2MoOS3", "space_group": "Pnma", "property": "Bader charges", "method": {"name": "r²SCAN+rVV10, with Bader's analysis of the density", "program": "our DFT code", "known_error": "In our tests on over 100 crystals, our DFT code's and VASP's mean charges of an element differed by 0.01 e in the median, and by about 0.3 e at most, in perchlorates, where our DFT code's match a calculation with all the electrons."}, "notes": ["A Bader charge is not an oxidation state: in a salt it's usually smaller, and in an alloy it also counts how the atoms share the space.", "Our own script averages the atoms' charges, and gives any maximum of the density on a bond between two like atoms of a non-metal or metalloid to those atoms.", "The remaining notes are on the crystal's structure and ground state.", "The gap in r²SCAN+rVV10 is typically 20 to 30% too narrow, by our tests."], "values": {"mean_charges_e": {"K": 0.85, "Mo": 1.92, "O": -0.98, "S": -0.88}, "mean_basin_volumes_Å3": {"K": 20.9, "Mo": 13.6, "O": 19.7, "S": 33.6}}, "structure": {"cell": {"a": 9.014, "b": 6.993, "c": 11.16}, "sites": [["K", "4c", 0.049, 0.25, 0.1912], ["K", "4c", 0.3431, 0.25, 0.8729], ["Mo", "4c", 0.2611, 0.25, 0.5443], ["O", "4c", 0.2454, 0.25, 0.3893], ["S", "4c", 0.4958, 0.25, 0.5986], ["S", "8d", 0.1523, 0.5028, 0.6217]], "relaxed_in": "r²SCAN+rVV10", "starting_structure": "a calculated one from the Open Quantum Materials Database"}, "ground_state": {"method": "r²SCAN+rVV10", "program": "our DFT code", "energy_above_hull_meV_per_atom": 11, "magnetic_order": "none"}, "run_times": {"this_property": ["Our DFT code, r²SCAN+rVV10 single point with Bader charges (28 atoms, 60 k-points): 27 s on 16 vCPUs (Intel Xeon)."]}}